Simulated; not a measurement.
{"formula": "Ca2(Se2O5)(SeO3)", "space_group": "P-1", "property": "point defect", "of": {"defect": "N on O's site", "site": ["O", "2i", 0.2486, 0.0731, 0.9628]}, "method": {"name": "r²SCAN supercell at one k-point, searched from several starting structures in PBEsol, corrected for its size, and set against HSE06's band edges", "program": "VASP 6.6.1, with our DFT code for the band edges and the permittivity, and pydefect 0.10.1 for the correction", "known_error": "Twenty-four acceptors' levels were 0.26 eV from measured ones on average, and mostly too deep, and localised holes were up to 0.8 eV too deep; formation energies were 0.5 eV off for Schottky and Frenkel pairs, nearly all in halides, and a like calculation of neutral oxygen vacancies was 0.8 eV off."}, "notes": ["N₂ and O₂ are taken as no richer than at 1000 K and 1 bar, and all else is at 0 K.", "The remaining notes are on the crystal's structure and ground state.", "The gap in r²SCAN is typically 20 to 30% too narrow, by our tests."], "caution": "Some of these results are doubtful; see the notes after them.", "values": {"host_band_gap_eV": 4.92, "stable_charges": [3, 2, 1, 0, -1], "transition_levels": [{"charges": "+3/+2", "above_valence_band_eV": 0.55, "below_conduction_band_eV": 4.37}, {"charges": "+2/+1", "above_valence_band_eV": 1.2, "below_conduction_band_eV": 3.72}, {"charges": "+1/0", "above_valence_band_eV": null, "below_conduction_band_eV": null}, {"charges": "0/-1", "above_valence_band_eV": 2.32, "below_conduction_band_eV": 2.61, "kind": "hole localised at the defect"}], "formation_energy_with_fermi_level_at_valence_band_top_eV": {"+3": 0.39, "+2": 0.94, "+1": 2.15, "0": 3.81, "-1": 6.12}, "formation_energy_with_fermi_level_in_mid_gap_eV": 3.66, "growth_for_these_energies": {"favours_the_defect": "most", "chemical_potentials_from_elements_at_0_K_eV": {"N": -1.03, "O": -1.24}, "in_equilibrium_with": ["N₂ gas at 1000 K and 1 bar", "elemental Se", "solid CaSeO₃ from the Materials Project"]}, "unpaired_electrons": {"+3": 0, "+2": 1, "+1": 0, "0": 1, "-1": 0}, "capture_of_a_carrier": {"charge_before": 0, "captures": "electron", "zero_phonon_line_eV": 2.61, "relaxation_energy_eV": 1.34, "mean_phonon_energy_meV": 47, "huang_rhys_factor": null, "classical_barrier_to_nonradiative_capture_eV": 0.3, "emission_peak_if_radiative_eV": 1.27, "emission_width_at_300_K_eV": 0.7}}, "structure": {"cell": {"a": 5.521, "b": 8.255, "c": 8.725, "alpha": 92.8, "beta": 95.91, "gamma": 97.33}, "sites": [["Ca", "2i", 0.2079, 0.3392, 0.0381], ["Ca", "2i", 0.258, 0.5442, 0.6525], ["Se", "2i", 0.225, 0.1774, 0.4207], ["Se", "2i", 0.2734, 0.9435, 0.8177], ["Se", "2i", 0.3242, 0.6899, 0.2396], ["O", "2i", 0.0054, 0.0222, 0.3112], ["O", "2i", 0.0484, 0.3147, 0.4782], ["O", "2i", 0.0484, 0.5733, 0.1788], ["O", "2i", 0.1819, 0.7547, 0.8702], ["O", "2i", 0.2486, 0.0731, 0.9628], ["O", "2i", 0.3674, 0.2668, 0.2798], ["O", "2i", 0.4114, 0.6267, 0.4159], ["O", "2i", 0.4903, 0.4178, 0.86]], "relaxed_in": "r²SCAN", "starting_structure": "a calculated one from the Materials Project"}, "ground_state": {"method": "r²SCAN", "program": "our DFT code", "energy_above_hull_meV_per_atom": 0, "magnetic_order": "none"}, "notes_on_the_results": {"notes": ["Charges from +3 to −1 were calculated, in a supercell of 78 atoms whose images lie 10.5 Å apart. There, at one mean-value k-point, away from Γ, VASP relaxed 17 defect structures with PBEsol, and then, with r²SCAN, the best at each charge that the defect held. A relaxation stops, often at its first step in the second functional, once it is predicted to gain under 4 meV more in the first or 8 meV in the second, and that gain is counted. One that runs out of steps may have up to 50 meV left. The size correction (after Kumagai and Oba) uses a static permittivity of 6.0 to 11.7 by axis. Of three sites it is on the one that is lowest at a charge of −1, by 0.44 and 0.68 eV in PBEsol. Its other charges were started only there, and on another site its levels may differ. Of the eight sites that O has, only three were calculated.", "Aligned by the mean electrostatic potential, HSE06's valence-band top lies 0.60 eV below r²SCAN's, and its conduction-band bottom 0.40 eV above r²SCAN's, whose gap is 3.93 eV with the supercell's settings. Unless it is said below, a deep level stays put while those edges move, so its depth changes by that edge's shift.", "The level (+1/0) isn't settled, since if the localised hole comes out too deep, it comes out too near the valence band. The crossing (+1/−1) doesn't depend on that, and lies 1.99 eV above the valence-band top. At the level (0/−1) the hole is localised on a single N (one with 1 Ca and 2 Se neighbours). Its energy is taken from the orbital that it empties, in the distorted cell with that orbital filled, since r²SCAN would spread it out, and moves with the valence-band top from r²SCAN to HSE06.", "At a charge of −1, it has 2 Se at 1.76 to 1.90 Å and 1 Ca at 2.41 Å, where O had 1 Se at 1.65 Å and 1 Ca at 2.31 Å, and lies 0.4 Å off the site, and one Se atom has moved 0.9 Å towards the defect's site. At a charge of +1, it has 1 O at 1.44 Å and 1 Se at 1.75 Å, where O had 1 Se at 1.65 Å and 1 Ca at 2.31 Å (of which 1 Ca is now 2.52 Å away), and lies 0.8 Å off the site, and one O atom has moved 0.8 Å towards the defect's site. At a charge of +2, with one unpaired electron and 90% of the atoms' spin on one N and one O, it has 1 O at 1.30 Å, where O had 1 Se at 1.65 Å and 1 Ca at 2.31 Å (of which 1 Ca is now 2.61 Å away and 1 Se is now 1.94 Å away), and lies 0.9 Å off the site, and 2 O atoms have moved 0.7 to 1.0 Å off their sites. At a charge of +3, it has 1 O at 1.19 Å, where O had 1 Se at 1.65 Å and 1 Ca at 2.31 Å (of which 1 Ca is now 2.74 Å away and 1 Se is now 2.12 Å away), and lies 0.8 Å off the site, and 2 O atoms have moved 0.9 to 1.2 Å off their sites. At a charge of 0 the defect has the localised hole. 57% of its orbital is on one N, with 15% on one Se and 11% on one O nearby. The N's 2 bonds to Se, of 1.76 to 1.90 Å, change by between −0.09 and +1.13 Å, and its bond to Ca, of 2.41 Å, shortens by 0.02 Å. The N moves 0.49 Å relative to those neighbours. A bond forms between one O and one Se, which close from 2.63 to 1.87 Å. A bond breaks between one N and one Se, which part from 1.90 to 3.03 Å.", "At a charge of 0 the defect can capture an electron from the conduction-band bottom, which frees 2.61 eV. The atoms then move, by 9.4 amu^½ Å in mass-weighted distance, and give 1.34 eV to phonons, so the emission peaks at 1.27 eV. Of that relaxation, 0.44 eV is the correction for the cell's size, mostly for the ions' polarisation beyond it. The motion and its forces are only those within the cell. By the forces that set off that motion, the phonons' mean energy is 47 meV, and so the Huang–Rhys factor is 28. That makes the band 0.59 eV wide at half its height in the cold, and 0.70 eV at 300 K. The two states' parabolas cross 0.30 eV up, which is the classical barrier to capture without light. Any error in HSE06's gap passes into these energies. Stiff modes rule the phonons' mean energy, and far softer ones the atoms' motion, so that Huang–Rhys factor can't be trusted. The electron is taken from its band's edge, though by this method it first traps itself in this crystal, by at least 1.56 eV, which would lower the zero-phonon line by as much. In our tests in GaN, this method's emission peaks were 0.15 to 0.9 eV too low.", "By this method a hole also traps itself in the perfect crystal, by 0.82 eV, so no more than the rest of its depth binds it to the defect.", "These numbers aren't settled, and are only for information. Counted from the valence-band top, the runs put the level (+1/0) at 1.66 eV.", "The size correction reaches 1.6 eV, so the energy at a charge of +3 is less sure. The level (+3/+2) lies inside r²SCAN's own valence band, and would leave the gap if it moved with that edge to HSE06's. By this method, the last hole at a charge of +3 is bound hardly more deeply, if at all, than one that traps itself in the perfect crystal, which gains 0.82 eV with its self-interaction avoided. So it may belong or pass to the host, and that charge may not be stable. Only the nearest neighbours are listed, so longer bonds may be left out. HSE06 often makes so wide a gap too narrow, by a few tenths of an eV or, in the widest, by over 2 eV, so levels may lie further from one edge or both than is given, and one just inside the true gap may be missed. The edges' error also passes into the formation energies of charged states, and of those with a shallow or localised carrier."]}, "run_times": {"this_property": ["Our DFT code, r²SCAN single point (26 atoms, 24 k-points): 18 s on 4 vCPUs (AMD EPYC).", "Our DFT code, HSE06 single point with band energies (26 atoms, 18 k-points, bands at 2 k-points): 3.3 min on 16 vCPUs (AMD EPYC).", "Our DFT code, r²SCAN single point with band energies (26 atoms, 64 k-points, bands at 4 k-points): 13 s on 16 vCPUs (AMD EPYC).", "Our DFT code, r²SCAN DFPT Γ-point phonons, permittivity and Born charges with their ground state (26 atoms, 24 k-points, further k-points of its own for the field's response): 90 s on 16 vCPUs (AMD EPYC).", "pydefect, finite-size charge corrections, 25 runs: 2 to 5 s each on 4 vCPUs (AMD EPYC), summing to 68 s.", "Its runs, timed or not, include those on the perfect crystal, and any on an element, but not those behind its hull of competing phases."]}}